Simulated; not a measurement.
{"formula": "Pr2Ti2O7", "space_group": "P2_1", "property": "refractive index and optical absorption", "method": {"name": "r²SCAN by independent particles, moved to HSE06's gap, without excitons, local fields, phonons or spin–orbit coupling", "program": "our DFT code", "known_error": "We have no test with 4f electrons held in the core, and in our tests on 54 other crystals with direct gaps over 1.2 eV, it missed the refractive index measured below the gap by 3% on average."}, "notes": ["The 4f electrons of Pr are held in the core, so every transition from or to them is missing, and the real crystal can absorb light below these onsets.", "The onsets share the error of HSE06's gap. In our tests on 35 oxides of early transition metals to which it gave over 4 eV, HSE06's gap was always wider than the measured one, mostly an edge of absorption, by 1.0 eV on average.", "The remaining notes are on the crystal's structure and ground state.", "Pr is calculated as trivalent, with its 4f electrons held in the core, so their moment and levels are left out. Its PAW file is pslibrary's, regenerated with an added f projector that was set by agreement with VASP.", "Pr's filled 4f level can really lie above the anions' bands, and narrow the gap greatly.", "The gap in r²SCAN is usually too narrow, unless a real 4f level lies inside it."], "caution": "The crystal's structure or ground state is in some doubt; see the notes after the results.", "structure": {"cell": {"a": 7.717, "b": 5.527, "c": 13.125, "beta": 98.52}, "sites": [["Pr", "2a", 0.1461, 0, 0.0742], ["Pr", "2a", 0.2285, 0.5979, 0.408], ["Pr", "2a", 0.2806, 0.1073, 0.6185], ["Pr", "2a", 0.3503, 0.565, 0.8824], ["Ti", "2a", 0.0316, 0.5932, 0.6194], ["Ti", "2a", 0.0737, 0.0652, 0.8207], ["Ti", "2a", 0.4154, 0.5583, 0.1743], ["Ti", "2a", 0.4722, 0.0951, 0.3783], ["O", "2a", 0.0248, 0.9064, 0.6844], ["O", "2a", 0.0396, 0.3387, 0.5181], ["O", "2a", 0.0796, 0.8008, 0.906], ["O", "2a", 0.1125, 0.3954, 0.7264], ["O", "2a", 0.1286, 0.2824, 0.9282], ["O", "2a", 0.1741, 0.6538, 0.1958], ["O", "2a", 0.2231, 0.0474, 0.392], ["O", "2a", 0.273, 0.6786, 0.5928], ["O", "2a", 0.3272, 0.0083, 0.8065], ["O", "2a", 0.3754, 0.2801, 0.1099], ["O", "2a", 0.4089, 0.7673, 0.0597], ["O", "2a", 0.4343, 0.4108, 0.3174], ["O", "2a", 0.4702, 0.3388, 0.5201], ["O", "2a", 0.4993, 0.9007, 0.2705]], "relaxed_in": "r²SCAN", "starting_structure": "a calculated one from the Materials Project"}, "values": {"refractive_index_at_long_wavelengths": 2.17, "electronic_permittivity": 4.7, "refractive_index_at_589_nm": 2.23, "refractive_index_at_589_nm_by_polarisation": {"at 3° from c": 2.19, "nearly perpendicular to the bc plane": 2.23, "along b": 2.26}, "birefringence_at_long_wavelengths": 0.063, "birefringence_at_589_nm": 0.068, "abbe_number": 28, "onset_of_direct_absorption_at_1_per_μm_eV": 4.63, "onset_above_band_gap_eV": 0.12, "onset_of_direct_absorption_at_10_per_μm_eV": 5.06, "direct_absorption_at_589_nm_per_μm": 0, "efficiency_of_an_ideal_solar_cell_0.5_μm_thick_by_direct_absorption_percent": 0.0}, "ground_state": {"method": "r²SCAN", "program": "our DFT code", "energy_above_hull_meV_per_atom": 0, "magnetic_order_without_4f_moments": "none"}, "notes_on_the_results": {"notes": ["Every transition is moved up by 1.17 eV, which makes the least direct gap 4.52 eV, as in HSE06. That is also its band gap.", "The transition across r²SCAN's least direct gap, at Γ, is forbidden or nearly so: its Kane energy 2|p|²/m is under 0.01 eV. The first transition at that point whose mean Kane energy is 1 eV or more lies 1.14 eV higher.", "Some polarisation reaches 1 per μm at 4.61 eV, and at 4.81 eV all of them do, a spread of 0.20 eV. The first polarisation lies along b and the last perpendicular to the ab plane, 90° apart.", "Up to 12 eV, the mean ε₂, smoothed by 0.1 eV, has peaks of 6.7 at 6.2 eV and 6.3 at 9.6 eV.", "The remaining notes are on the crystal's structure and ground state.", "Learned potentials relaxed some other structures of this formula and put them higher, and DFT didn't calculate them, so one may still be lower."]}, "run_times": {"this_property": ["Our DFT code, HSE06 single point with band energies (44 atoms, 12 k-points, bands at 6 k-points): 11 min on 16 vCPUs (AMD EPYC).", "Our DFT code, r²SCAN single point with independent-particle optics, 2 runs (44 atoms, 36 k-points): 53 s (1 k-point for the optics, 147 empty bands) and 16 min (203 empty bands, k·p interpolation between the k-points) on 16 vCPUs (AMD EPYC).", "Together these used 7.5 vCPU-hours."]}}